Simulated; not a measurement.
{"material": "Hf0.5Zr0.5O2 with Eu on 6.25% of the cation sites and compensating vacancies on 1.56% of the O sites, stress-free", "series": ["Hf0.5Zr0.5O2 with 2 X on cation sites and 1 anion vacancy, in a cell of 32 formula units, stress-free: the element X changes", "Fluorite oxides with 2 Eu on cation sites and 1 anion vacancy, in a cell of 32 formula units, stress-free: the host changes", "Hf0.5Zr0.5O2 with 2n Eu on cation sites and n anion vacancies, in a cell of 32 formula units, stress-free: the number n changes"], "method": "Plane-wave PAW DFT in our DFT code, with static nuclei, in a neutral periodic cell of 32 formula units, Hf15Zr15Eu2O63. Structures were searched with the learned potential PET-MAD, which also proposed the steps, and relaxed on r²SCAN+rVV10's forces at the k-point (¼, ¼, ¼). Values in r²SCAN, PBEsol and LDA are each relaxed again in that functional, on its own lattice, and HSE06's are single points on the r²SCAN+rVV10 structures. Energies, gaps and charges are taken on four k-points that include Γ, after a search for lower electronic states, which also tries spin in the main method, and in the others if the gap is narrow. A gap is between the last filled and the first empty level there, a defect's included. The smooth cutoff is centred at 570 eV, or 510 eV in HSE06. The cell's edges are free and its angles held. The polar phase's long axis is a, its polar and spacer layers alternate along b, and its polar axis is c. Space groups are those of the pure oxides. The starting state was tested for a plateau by relaxing its atoms further, towards 0.001 eV/Å, and then its cell if they moved, and any fall of over 0.5 meV per formula unit was kept. The reversed states and any minimum on a route weren't tested so. The cations are in one fixed quasi-random arrangement. The 4f shell of Eu is held in the core. Coordinations are Hoppe's effective ones, with their weighted bond lengths. The dopants' and vacancies' sites aren't searched again in the reversed state, so it can differ in energy. Uniform reversal is a climbing elastic band on which the rows of anions along c are held in step, as is the ions' net shift along a and b. The atoms are otherwise free. A barrier is its top over the starting state. That top wasn't tested for a second unstable direction, so a lower way may lie beside it. The polarisation is half the charge that a reversal moves along c, by Berry phases. Those phases, and the images' and the reversed state's energies, are at (¼, ¼, ¼). The steepest slope is the field along c at which the band's own path would run downhill throughout. Nothing is relaxed in a field, so it only estimates the intrinsic coercive field. Real films switch by nuclei and moving walls, at lower fields. The free path holds no atoms, and its barrier depends on the cell's size. It was searched with PET-MAD, on which its way between the saddles rests. The other methods have only the saddle that is highest in the main one.", "known_errors": ["The checks against measurements give mean differences, for r²SCAN+rVV10 unless another method is named. Our marks were set beforehand. A value's is in brackets, and changes between compositions or stresses have to be within 50% of their size, with 80% going the right way.", "The polarisation by the tetragonal route, against spontaneous ones inferred from Y-doped HfO2 films: 12% off on 3 values (mark 20%). This met our marks.", "That polarisation, against √3 times the remanent one of (111) HfO2 films with Ce, Y or Zr: 2.1 times as large on 5 values (mark 20%); the changes are 46% off; 2 of 2 go the right way. This missed our marks. A remanent value counts only the part of a film that is polar and switches.", "The steepest slope of a uniform reversal's energy against its polarisation, on the route where it's least, against the coercive fields along c of (111) HfO2 films with Ce, Y or Zr: 7.7 times as large on 5 values (mark 50%). This missed our marks. Films switch by nuclei and moving walls.", "Barriers have no measured values. Other dopants weren't checked, nor the effects of vacancies or strain.", "VASP's r²SCAN+rVV10 differs by 4% on 22 barriers (of 74 meV per formula unit on average).", "In undoped crystals, on 24 barriers (of 106 meV per formula unit on average), the differences from the RPA are 5% for r²SCAN+rVV10, 7% for r²SCAN, 5% for PBEsol, 9% for LDA and 12% for HSE06.", "The free path is searched twice, the second time harder, and the lower sound one is kept. ", "Our DFT code warns that the Berry phases' mesh is coarse, but 2×2×4 k-points changed 15 polarisations by 0.3% at most.", "Another quasi-random arrangement of the dopants changed 48 uniform barriers by 11% on average, and 37 meV per formula unit at most."], "starting_state": {"r²SCAN+rVV10": {"a_b_c_A": [5.271, 5.059, 5.096], "volume_per_cation_site_A3": 33.97, "by_element": {"Eu": {"coordination": 6.4, "bond_A": 2.307, "bader_charge_e": 2.2}, "Hf": {"coordination": 6.7, "bond_A": 2.132, "bader_charge_e": 2.73}, "Zr": {"coordination": 6.6, "bond_A": 2.141, "bader_charge_e": 2.68}, "O": {"coordination": 3.4, "bond_A": 2.141, "bader_charge_e": -1.36}}, "mean_anion_shifts_from_fluorite_A": {"tetragonal_along_a": 0.347, "polar_along_c": 0.275, "antipolar_along_c": 0.272}}, "gap_eV": {"r²SCAN+rVV10": 3.77, "HSE06": 4.87}}, "uniform_reversal": {"by the tetragonal structure": {"motion": "The threefold oxygens go back through their fluorite sites, and the same layers end polar.", "barrier_meV_per_formula_unit": {"r²SCAN+rVV10": 51.8, "r²SCAN": 51.1, "PBEsol": 48.2, "LDA": 42.2, "HSE06": 49.3}, "polarisation_uC_per_cm2": {"r²SCAN+rVV10": 48.6, "r²SCAN": 46.8, "PBEsol": 49.1, "LDA": 50.9}, "steepest_slope_as_a_field_there_and_back_MV_per_cm": {"r²SCAN+rVV10": [11.5, 7.8], "r²SCAN": [11.9, 7.6], "PBEsol": [11.4, 7.6], "LDA": [9.8, 6.9]}, "reversed_state's_energy_meV_per_formula_unit": {"r²SCAN+rVV10": 24.4, "r²SCAN": 23.7, "PBEsol": 21.7, "LDA": 21.5}, "r²SCAN+rVV10": {"tetragonal_minimum": "a distorted one, in which only 69% of the Hf and Zr that could have eight bonds keep them", "anions'_mean_travel_against_the_cations_A": 0.534, "effective_charge_of_an_anion_over_that_travel_e": -1.96, "images": {"charge_switched_uC_per_cm2": [0.0, 6.2, 12.6, 19.6, 27.1, 35.5, 42.7, 52.4, 62.1, 70.8, 81.7, 90.2, 97.2], "energy_meV_per_formula_unit": [0.0, 6.7, 21.7, 35.3, 40.2, 35.3, 30.5, 36.8, 47.4, 51.7, 44.0, 30.5, 24.4], "largest_force_left_eV_per_A": 0.07}}, "top": {"r²SCAN+rVV10": {"a_b_c_A": [5.23, 5.097, 5.102], "volume_per_cation_site_A3": 34.0, "by_element": {"Eu": {"coordination": 6.9, "bond_A": 2.314, "bader_charge_e": 2.21}, "Hf": {"coordination": 6.3, "bond_A": 2.122, "bader_charge_e": 2.73}, "Zr": {"coordination": 6.4, "bond_A": 2.142, "bader_charge_e": 2.69}, "O": {"coordination": 3.2, "bond_A": 2.14, "bader_charge_e": -1.36}}, "mean_anion_shifts_from_fluorite_A": {"tetragonal_along_a": 0.285, "polar_along_c": -0.108, "antipolar_along_c": -0.089}}, "gap_eV": {"r²SCAN+rVV10": 4.12, "HSE06": 5.23}}}, "with the layers changing roles": {"motion": "The spacer layers turn polar as the polar ones turn into spacers. Halfway is the Pbcn structure, or the tetragonal one where the antipolar shift vanishes.", "barrier_meV_per_formula_unit": {"r²SCAN+rVV10": 49.1, "r²SCAN": 48.2, "PBEsol": 46.2, "LDA": 42.5, "HSE06": 46.4}, "polarisation_uC_per_cm2": {"r²SCAN+rVV10": 48.3, "r²SCAN": 46.0, "PBEsol": 48.6, "LDA": 50.7}, "steepest_slope_as_a_field_there_and_back_MV_per_cm": {"r²SCAN+rVV10": [10.8, 7.5], "r²SCAN": [10.6, 7.4], "PBEsol": [10.4, 7.2], "LDA": [9.8, 6.7]}, "reversed_state's_energy_meV_per_formula_unit": {"r²SCAN+rVV10": 19.9, "r²SCAN": 18.5, "PBEsol": 19.1, "LDA": 20.6}, "antipolar_shift_near_halfway_A": {"r²SCAN+rVV10": 0.03, "r²SCAN": 0.03, "PBEsol": 0.02, "LDA": 0.02}, "r²SCAN+rVV10": {"anions'_mean_travel_against_the_cations_A": 0.531, "effective_charge_of_an_anion_over_that_travel_e": -1.96, "images": {"charge_switched_uC_per_cm2": [0.0, 2.3, 2.3, 4.7, 7.4, 11.2, 16.2, 22.8, 31.5, 51.3, 67.1, 84.3, 96.6], "energy_meV_per_formula_unit": [0.0, 0.8, 0.8, 3.3, 7.6, 15.6, 26.9, 38.5, 43.8, 41.2, 49.1, 34.2, 19.9], "largest_force_left_eV_per_A": 0.05}}, "top": {"r²SCAN+rVV10": {"a_b_c_A": [5.229, 5.097, 5.098], "volume_per_cation_site_A3": 33.97, "by_element": {"Eu": {"coordination": 7.0, "bond_A": 2.317, "bader_charge_e": 2.21}, "Hf": {"coordination": 6.3, "bond_A": 2.125, "bader_charge_e": 2.73}, "Zr": {"coordination": 6.4, "bond_A": 2.142, "bader_charge_e": 2.69}, "O": {"coordination": 3.2, "bond_A": 2.141, "bader_charge_e": -1.36}}, "mean_anion_shifts_from_fluorite_A": {"tetragonal_along_a": 0.282, "polar_along_c": -0.087, "antipolar_along_c": 0.092}}, "gap_eV": {"r²SCAN+rVV10": 4.04, "HSE06": 5.15}}}, "across the cation planes": {"motion": "The threefold oxygens go on through a plane of cations, by the Pbcm structure. That moves charge the opposite way to the other two routes.", "barrier_meV_per_formula_unit": {"r²SCAN+rVV10": 140.9, "r²SCAN": 152.1, "PBEsol": 143.2, "LDA": 140.7, "HSE06": 170.3}, "polarisation_uC_per_cm2": {"r²SCAN+rVV10": 65.9, "r²SCAN": 67.3, "PBEsol": 66.1, "LDA": 66.0}, "steepest_slope_as_a_field_there_and_back_MV_per_cm": {"r²SCAN+rVV10": [16.8, 15.8], "r²SCAN": [17.7, 16.8], "PBEsol": [17.4, 16.4], "LDA": [17.6, 16.6]}, "reversed_state's_energy_meV_per_formula_unit": {"r²SCAN+rVV10": 4.2, "r²SCAN": 4.4, "PBEsol": 3.9, "LDA": 3.6}, "r²SCAN+rVV10": {"anions'_mean_travel_against_the_cations_A": 0.7, "effective_charge_of_an_anion_over_that_travel_e": -2.03, "images": {"charge_switched_uC_per_cm2": [0.0, 7.5, 30.2, 47.1, 66.1, 84.7, 101.0, 114.4, 124.3, 131.8], "energy_meV_per_formula_unit": [0.0, 8.4, 39.9, 82.0, 123.2, 140.9, 124.5, 82.6, 38.3, 11.9, 4.2], "largest_force_left_eV_per_A": 0.07}}, "top": {"r²SCAN+rVV10": {"a_b_c_A": [5.3, 5.004, 5.016], "volume_per_cation_site_A3": 33.26, "by_element": {"Eu": {"coordination": 6.5, "bond_A": 2.333, "bader_charge_e": 2.2}, "Hf": {"coordination": 6.2, "bond_A": 2.113, "bader_charge_e": 2.71}, "Zr": {"coordination": 6.1, "bond_A": 2.127, "bader_charge_e": 2.67}, "O": {"coordination": 3.1, "bond_A": 2.115, "bader_charge_e": -1.35}}, "mean_anion_shifts_from_fluorite_A": {"tetragonal_along_a": 0.355, "polar_along_c": 0.618, "antipolar_along_c": 0.617}}, "gap_eV": {"r²SCAN+rVV10": 3.88, "HSE06": 4.91}}}}, "easiest_uniform_route": {"r²SCAN+rVV10": "with the layers changing roles", "r²SCAN": "with the layers changing roles", "PBEsol": "with the layers changing roles or by the tetragonal structure (within 2 meV)", "HSE06": "with the layers changing roles"}, "lowest_free_path_found": {"search": "PET-MAD relaxed 14 paths, towards 3 reversed states. The one that was kept, by its r²SCAN+rVV10 top, began as the route with the layers changing roles, taken as a moving front. It has 2 high summits in PET-MAD, of which r²SCAN+rVV10 refined 1.", "barrier_meV_per_formula_unit": {"r²SCAN+rVV10": 41.5, "r²SCAN": 41.0, "PBEsol": 39.2, "LDA": 35.8, "HSE06": 39.1}, "r²SCAN+rVV10": {"barrier_eV_per_cell": 1.33, "barrier_over_the_lowest_uniform_one": 0.85, "rows_of_oxygen_at_the_top": {"under a fifth of the way": 1, "on their way": 9, "over four fifths of the way": 6}}, "top": {"r²SCAN+rVV10": {"a_b_c_A": [5.229, 5.097, 5.102], "volume_per_cation_site_A3": 34.0, "by_element": {"Eu": {"coordination": 7.0, "bond_A": 2.329, "bader_charge_e": 2.21}, "Hf": {"coordination": 6.3, "bond_A": 2.122, "bader_charge_e": 2.73}, "Zr": {"coordination": 6.5, "bond_A": 2.142, "bader_charge_e": 2.69}, "O": {"coordination": 3.2, "bond_A": 2.14, "bader_charge_e": -1.36}}, "mean_anion_shifts_from_fluorite_A": {"tetragonal_along_a": 0.288, "polar_along_c": -0.093, "antipolar_along_c": 0.106}}, "gap_eV": {"r²SCAN+rVV10": 4.16, "HSE06": 5.27}}}, "changes": {"from": "Hf0.5Zr0.5O2, stress-free", "the barrier to uniform reversal by the tetragonal structure, in meV per formula unit": {"r²SCAN+rVV10": -10.4, "r²SCAN": -10.0, "PBEsol": -11.0, "LDA": -14.7, "HSE06": -10.1, "methods_agree_on_the_sign": "yes"}, "the barrier to uniform reversal with the layers changing roles, in meV per formula unit": "Not compared, as the two cases' bands pass by different structures halfway.", "the barrier to uniform reversal across the cation planes, in meV per formula unit": {"r²SCAN+rVV10": -7.3, "r²SCAN": -9.7, "PBEsol": -9.2, "LDA": -7.6, "HSE06": -11.2, "methods_agree_on_the_sign": "yes"}, "the barrier on the lowest free path found, in meV per formula unit": {"methods_agree_on_the_sign": "yes", "note": "The two paths lead to different reversed states, by different routes, which the methods can rank differently."}, "the polarisation that reverses by the tetragonal structure, in μC/cm²": {"r²SCAN+rVV10": -5.2, "r²SCAN": -5.2, "PBEsol": -5.4, "LDA": -5.8, "methods_agree_on_the_sign": "yes"}, "the polarisation that reverses across the cation planes, in μC/cm²": {"r²SCAN+rVV10": -1.4, "r²SCAN": -1.2, "PBEsol": -0.9, "LDA": -0.7, "methods_agree_on_the_sign": "yes"}}, "r²SCAN+rVV10_structure_at_the_top_with_the_layers_changing_roles": {"cell_A": [[10.459, 0.0, 0.0], [0.0, 10.194, 0.0], [0.0, 0.0, 10.196]], "fractional_positions": {"Eu": "0.9985 0.9940 0.0250; 0.2431 0.5027 0.2735", "Hf": "0.0065 0.9962 0.5252; 0.9983 0.2556 0.7730; 0.0120 0.4902 0.5239; 0.9869 0.7507 0.2754; 0.2631 0.2551 0.5257; 0.2615 0.7557 0.5270; 0.5022 0.2471 0.2796; 0.4940 0.2614 0.7822; 0.5078 0.5209 0.0113; 0.5086 0.4970 0.5253; 0.4953 0.7579 0.2776; 0.7476 0.9926 0.7742; 0.7568 0.2465 0.0138; 0.7598 0.2525 0.5264; 0.7568 0.7502 0.0153", "Zr": "0.9912 0.2504 0.2772; 0.0017 0.5021 0.0197; 0.9972 0.7491 0.7672; 0.2391 0.9959 0.2832; 0.2456 0.9953 0.7727; 0.2362 0.2345 0.0075; 0.2456 0.5023 0.7765; 0.2542 0.7593 0.0309; 0.5007 0.0128 0.0263; 0.5112 0.9995 0.5288; 0.4924 0.7616 0.7771; 0.7427 0.0035 0.2710; 0.7343 0.5016 0.2701; 0.7492 0.4970 0.7697; 0.7578 0.7528 0.5209", "O": "0.1545 0.1149 0.1401; 0.0850 0.1079 0.3792; 0.1687 0.1116 0.6256; 0.1095 0.1280 0.8813; 0.0995 0.3626 0.1417; 0.1406 0.3589 0.4076; 0.1098 0.3694 0.6519; 0.1444 0.3744 0.8952; 0.1512 0.6124 0.1113; 0.0837 0.6141 0.3823; 0.1642 0.6151 0.6286; 0.0920 0.6108 0.8708; 0.1097 0.8567 0.1584; 0.1472 0.8686 0.4066; 0.1060 0.8712 0.6491; 0.1481 0.8658 0.8926; 0.3985 0.1723 0.1247; 0.3423 0.1407 0.3806; 0.4203 0.1431 0.6338; 0.3525 0.1321 0.8792; 0.4008 0.3814 0.3928; 0.3589 0.3861 0.6483; 0.3911 0.3834 0.9122; 0.4022 0.6375 0.1346; 0.3458 0.6536 0.3856; 0.4156 0.6382 0.6340; 0.3516 0.6360 0.8864; 0.3522 0.8953 0.1474; 0.3991 0.8905 0.3994; 0.3590 0.8835 0.6502; 0.3955 0.8860 0.9010; 0.6437 0.1369 0.1412; 0.5940 0.1105 0.3851; 0.6707 0.1076 0.6295; 0.6023 0.1313 0.8871; 0.5581 0.3958 0.1549; 0.6495 0.3629 0.3933; 0.6064 0.3625 0.6447; 0.6431 0.3819 0.8989; 0.6507 0.6299 0.1320; 0.5856 0.6126 0.3808; 0.6646 0.6052 0.6243; 0.6063 0.6331 0.8804; 0.5934 0.8887 0.1519; 0.6474 0.8659 0.3949; 0.6088 0.8656 0.6493; 0.6419 0.8834 0.9040; 0.8873 0.1409 0.1427; 0.8403 0.1347 0.3890; 0.9188 0.1400 0.6320; 0.8499 0.1260 0.8826; 0.8329 0.3856 0.1417; 0.8954 0.3840 0.3991; 0.8603 0.3800 0.6500; 0.8956 0.3682 0.8999; 0.9045 0.6380 0.1292; 0.8327 0.6408 0.3727; 0.9115 0.6343 0.6257; 0.8490 0.6198 0.8875; 0.8428 0.8744 0.1517; 0.8981 0.8816 0.3992; 0.8565 0.8842 0.6443; 0.8851 0.8630 0.8886"}}, "run_times": ["tighter r²SCAN+rVV10 relaxations of the phases in our DFT code, 12 runs (95 atoms): 68 to 127 s each on 8 vCPUs (AMD EPYC 9755).", "one route's r²SCAN+rVV10 relaxations and elastic bands in our DFT code, with starts and steps from PET-MAD, 4 runs (95 atoms): 972 to 2,366 s each on 8 vCPUs (AMD EPYC 9755).", "a search for paths with PET-MAD, and its r²SCAN+rVV10 saddles in our DFT code, 2 runs (95 atoms): 942 to 1,697 s each on 16 vCPUs (Intel Xeon 6975P-C).", "r²SCAN+rVV10 single points in our DFT code, with a search for lower electronic states and Bader charges (95 atoms): 2,107 s on 8 vCPUs (AMD EPYC 9755).", "the phases, bands and saddle relaxed again in r²SCAN, in our DFT code, with steps from PET-MAD (95 atoms): 2,347 s on 8 vCPUs (AMD EPYC 9755).", "tighter r²SCAN relaxations of the phases in our DFT code (95 atoms): 248 s on 8 vCPUs (AMD EPYC 9755).", "r²SCAN single points in our DFT code, with a search for lower electronic states (95 atoms): 802 s on 8 vCPUs (AMD EPYC 9755).", "the phases, bands and saddle relaxed again in PBEsol, in our DFT code, with steps from PET-MAD (95 atoms): 1,319 s on 8 vCPUs (AMD EPYC 9755).", "tighter PBEsol relaxations of the phases in our DFT code (95 atoms): 184 s on 8 vCPUs (AMD EPYC 9755).", "PBEsol single points in our DFT code, with a search for lower electronic states (95 atoms): 444 s on 8 vCPUs (AMD EPYC 9755).", "the phases, bands and saddle relaxed again in LDA, in our DFT code, with steps from PET-MAD (95 atoms): 1,741 s on 8 vCPUs (AMD EPYC 9755).", "tighter LDA relaxations of the phases in our DFT code (95 atoms): 203 s on 8 vCPUs (AMD EPYC 9755).", "LDA single points in our DFT code, with a search for lower electronic states (95 atoms): 590 s on 8 vCPUs (AMD EPYC 9755).", "HSE06 single points in our DFT code, with a search for lower electronic states (95 atoms): 76 s on one H100.", "r²SCAN+rVV10 single points in our DFT code, with a search for lower electronic states and Berry phases (95 atoms): 2,941 s on 8 vCPUs (AMD EPYC 9755).", "r²SCAN single points in our DFT code, with a search for lower electronic states and Berry phases (95 atoms): 2,412 s on 8 vCPUs (Intel Xeon 6975P-C).", "PBEsol single points in our DFT code, with a search for lower electronic states and Berry phases (95 atoms): 1,384 s on 8 vCPUs (AMD EPYC 9755).", "LDA single points in our DFT code, with a search for lower electronic states and Berry phases (95 atoms): 1,293 s on 8 vCPUs (AMD EPYC 9755).", "r²SCAN+rVV10 single points in our DFT code, with a search for lower electronic states, 2 runs (95 atoms): 274 to 298 s each on 8 vCPUs (AMD EPYC 9755)."]}